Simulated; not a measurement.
{"formula": "TlTaTeO6", "space_group": "P312", "property": "relaxed structure and formation energy", "method": {"name": "r²SCAN", "program": "our DFT code", "known_error": "On oxides and halides in our tests, it missed measured formation enthalpies by 0.07 eV per atom and volumes by 1% on average. Its competing phases and elements may have used any of our builds. Put on one zero, their energies agreed within 0.13 meV per atom in nine of ten, but about one magnetic run in fifty ended in another state."}, "notes": ["A learned potential took the relaxation's first steps, and DFT finished it. No distortion of lower symmetry was looked for, except any that an order of spins or orbitals brings, so the crystal may be unstable against one.", "The values with spin–orbit coupling rest on a further run, with no atom moved. All the others leave it out. In our tests on six compounds, our DFT code and VASP differed by 0.01 eV per atom on average in the coupling's effect on the formation energy.", "The hull is built from a list of measured and predicted phases of these elements, in the same method. Most of those were relaxed by a learned potential and then loosely by DFT, which in a few left the potential's cell as it was.", "In our tests the cohesive energies of 22 transition metals missed by 0.4 eV per atom on average, and a compound carries its elements' errors in proportion.", "Without spin–orbit coupling, which lowers free atoms of Tl, Pb, Bi and Po, the cohesive energy is too high.", "The formation energy is relative to hcp Tl, bcc Ta, trigonal Te and O₂ molecules.", "The gap in r²SCAN is typically 20 to 30% too narrow, by our tests."], "values": {"formation_energy_eV_per_atom": -1.8, "energy_above_hull_meV_per_atom": 87, "cohesive_energy_eV_per_atom": 5.06, "band_gap_eV": 1.73, "gap_is_direct": true, "least_direct_gap_eV": 1.73, "density_g_per_cm3": 6.71, "volume_Å3_per_atom": 16.74, "magnetic_order": "none", "formation_energy_with_spin_orbit_eV_per_atom": -1.768, "band_gap_with_spin_orbit_eV": 1.73, "least_direct_gap_with_spin_orbit_eV": 1.73, "dimensions_of_bonding": 3, "is_polar": false, "nearest_neighbours_Å": {"Te–O": 1.94, "Ta–O": 2.0, "Tl–O": 2.88}, "neighbours": {"Tl": "6 O at 2.88 Å [TlO₆ octahedron, angles 78 to 103°]", "Ta": "6 O at 2.00 Å [TaO₆ octahedron, angles 76 to 100°]", "Te": "6 O at 1.94 Å [TeO₆ octahedron, angles 79 to 100°]", "O": "1 Te at 1.94 Å, 1 Ta at 2.00 Å (Te–O–Ta 102°) and 1 Tl at 2.88 Å"}, "lowest_mixture_of_other_formulas": [{"formula": "TlTa3O6(TeO3)2", "space_group": "Pbcm", "share_of_atoms": 0.667, "formation_energy_eV_per_atom": -2.28, "structure_is_by_analogy": true}, {"formula": "Tl2TeO6", "space_group": "P321", "share_of_atoms": 0.333, "formation_energy_eV_per_atom": -0.948, "structure_is_from": "the Materials Project"}], "energy_above_that_mixture_meV_per_atom": 36}, "structure": {"cell": {"a": 5.312, "c": 6.165}, "sites": [["Tl", "1a", 0, 0, 0], ["Ta", "1d", "1/3", "2/3", 0.5], ["Te", "1f", "2/3", "1/3", 0.5], ["O", "6l", 0.3973, 0.0086, 0.6773]], "relaxed_in": "r²SCAN", "before_relaxation": {"source": "a calculated one from the Alexandria database", "space_group": "P312", "cell": {"a": 5.376, "c": 6.279}, "sites": [["Tl", "1a", 0, 0, 0], ["Ta", "1d", "1/3", "2/3", 0.5], ["Te", "1f", "2/3", "1/3", 0.5], ["O", "6l", 0.3976, 0.007, 0.6768]]}}, "notes_on_the_results": {"notes": ["Through its 6 O, Tl shares corners with 6 Ta and 6 Te. Through its 6 O, Ta shares edges with 3 Te, and corners with 6 Tl. Through its 6 O, Te shares edges with 3 Ta, and corners with 6 Tl.", "The crystal lies 87 meV per atom above another structure of this formula, one built by analogy with a form of TlTaWO₆, in space group Ima2. That structure has a formation energy of −1.887 eV per atom and 15.1 Å³ per atom, and is listed with 18 atoms in its primitive cell. On its own mesh of k-points, that structure's gap is 3.1 eV in r²SCAN.", "The relaxed crystal is itself among the listed phases, one from Alexandria.", "No moments survive from a start with parallel spins.", "The band gap is direct, at A."]}, "run_times": {"relaxation_and_ground_state": ["The learned potential PET-MAD, first guess at the structure, which DFT may not use (9 atoms): 9 s on 4 vCPUs (Intel Xeon).", "Our DFT code, r²SCAN single point, 2 runs (9 atoms): 7 s (4×4×4 k-mesh) and 13 s (81 k-points, spin-polarised) on 4 vCPUs (Intel Xeon).", "Our DFT code, r²SCAN relaxation, 2 runs (9 atoms): 21 s (81 k-points, 7 steps) and 23 s (294 k-points, 2 steps) on 4 vCPUs (Intel Xeon).", "Our DFT code, r²SCAN single point with band energies, 2 runs (9 atoms, 81 k-points): 7 s (bands at 11 k-points) and 26 s (bands at 66 k-points) on 4 vCPUs (Intel Xeon).", "Our DFT code, r²SCAN+SOC single point with band energies (9 atoms, 4×4×4 k-mesh, bands at 9 k-points): 16 s on 4 vCPUs (Intel Xeon 6975P-C).", "Together these used 8.1 vCPU-minutes."]}}